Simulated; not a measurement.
{"formula": "Sr4NiCoFe2O12", "space_group": "Cm", "property": "orbital make-up of the electronic states", "method": {"name": "r²SCAN+U (U = 2.4 eV on Ni, 2.3 eV on Co and 2.5 eV on Fe), with Löwdin's projections of the states", "program": "our DFT code", "known_error": "In our tests on eleven compounds of Cr to Ni, VASP's U, which acts on other orbitals than our DFT code's, gave the d states 1 to 9 points more of the valence edge, in one made the lowest empty state another band's, and moved the d states' centre up by up to 0.4 eV and the anion's p down by up to 0.6 in the five where those were compared, while another choice of orbitals often changes a share by 10 to 60% of itself."}, "notes": ["Our DFT code projects the states on free atoms' orbitals, made orthogonal by Löwdin's method, and our own script averages over energy, so counts and shares are approximate.", "A shell's centre is the mean energy of the middle 80% of its filled states, over all its element's atoms, and its marks are the means around their 10% and 90% points. Its count includes its share of the bonds, so a formally empty shell has one too.", "What a shell has below the lowest energy that is counted, as in the 2s bands of N, O and F, is left out, so its count can be short.", "Energies are from the Fermi level, and states are counted down to −12 eV. A shell may have gaps between its marks, so its centre is a mean and needn't be a level. Weight in a distant band can pull a mark far out, and the centre too.", "The U lowers the filled states of the shell that it acts on and raises the empty ones, so these figures depend on its size.", "Densities of states are of both spins, and are converged to about 5%, except beside narrow peaks and in dips. Those at the Fermi level are averaged over about 0.1 eV, so beside a steep edge they take in its tail.", "The rest of the states lies in shells that aren't named, such as most elements' outer s, or in no orbital, as between the atoms. Most metals' empty p shells aren't projected on, so their neighbours' counts and shares take in part of that weight.", "The empty d shell of Sr is projected on for the shares, and not for the counts.", "The d shell of Sr is wide enough to take in part of the neighbours' states, so its weight at the Fermi level can be too high.", "The remaining notes are on the crystal's structure and ground state.", "r²SCAN+U can choose the wrong magnetic order, or give one to a crystal that really has none.", "With a U, an order of the d orbitals can distort a crystal far more than it really does."], "caution": "The crystal's structure or ground state is in some doubt; see the notes after the results.", "values": {"filled_shells": {"Ni 3d": {"electrons_per_atom": 8.0, "centre_eV": -3.71, "lower_mark_eV": -5.4, "upper_mark_eV": -1.1}, "Co 3d": {"electrons_per_atom": 6.8, "centre_eV": -4.98, "lower_mark_eV": -6.9, "upper_mark_eV": -1.5}, "Fe 3d": {"electrons_per_atom": 5.6, "centre_eV": -5.77, "lower_mark_eV": -7.1, "upper_mark_eV": -2.1}, "O 2p": {"electrons_per_atom": 5.1, "centre_eV": -2.37, "lower_mark_eV": -5.4, "upper_mark_eV": -0.6}}, "states_at_the_fermi_level_per_eV_per_atom": 0.2, "mean_states_per_eV_per_atom_in_ranges_from_the_fermi_level": {"−1.5 to 0 eV": 0.91, "−0.3 to 0 eV": 0.42, "0 to 0.3 eV": 0.11, "0 to 1.5 eV": 0.17}, "shares_at_the_fermi_level_percent": {"O 2p": 85, "Fe 3d": 5, "Co 3d": 3, "Ni 3d": 3, "Sr 4d": 1, "the rest": 3}, "states_at_the_fermi_level_per_eV_per_atom_of_its_element": {"Sr 4d": 0.009, "Ni 3d": 0.11, "Co 3d": 0.12, "Fe 3d": 0.1, "O 2p": 0.29}}, "structure": {"cell": {"a": 9.358, "b": 5.439, "c": 9.347, "beta": 108.57}, "sites": [["Sr", "2a", 0, 0, 0], ["Sr", "2a", 0.2452, 0, 0.7514], ["Sr", "2a", 0.4952, 0, 0.4964], ["Sr", "2a", 0.7497, 0, 0.2447], ["Ni", "2a", 0.3757, 0, 0.124], ["Co", "2a", 0.6227, 0, 0.8756], ["Fe", "2a", 0.1229, 0, 0.3699], ["Fe", "2a", 0.8716, 0, 0.6224], ["O", "2a", 0.2529, 0, 0.2538], ["O", "2a", 0.5041, 0, 0.9929], ["O", "2a", 0.7328, 0, 0.748], ["O", "2a", 0.9945, 0, 0.497], ["O", "4b", 0.0035, 0.2462, 0.2502], ["O", "4b", 0.245, 0.2512, 0.5007], ["O", "4b", 0.2506, 0.2483, 0.998], ["O", "4b", 0.4873, 0.2577, 0.7454]], "relaxed_in": "r²SCAN+U (U = 2.4 eV on Ni, 2.3 eV on Co and 2.5 eV on Fe)", "starting_structure": "a calculated one from the Materials Project"}, "ground_state": {"method": "r²SCAN+U", "program": "our DFT code", "energy_above_hull_meV_per_atom": 47, "magnetic_order": "ferromagnetic"}, "notes_on_the_results": {"notes": ["Within 1.5 eV of the Fermi level the density of states, per eV and atom and averaged over about 0.1 eV, is highest (1.24) at −1.05 eV. It stays above half of that from −2.23 to −0.38 eV, which reaches beyond those 1.5 eV. Within 1.5 eV of the Fermi level it is lowest (0.085) at +0.70 eV.", "The remaining notes are on the crystal's structure and ground state.", "The crystal's relaxation began in space group R3m with 20 atoms in the primitive cell, and didn't keep that symmetry.", "The electrons with a U may settle in several states, and this is the lowest that a search found in this cell.", "The crystal comes out as a metal with its U, which suits insulators: a U favours moments, and an order of charges or orbitals that would open a gap can be missed."]}, "run_times": {"this_property": ["Our DFT code, r²SCAN+U single point with density of states, 2 runs (20 atoms, 256 k-points, 1,568-point k-mesh for the density of states, spin-polarised): 5.2 to 7.6 min each on 16 vCPUs (AMD EPYC).", "Of these, the runs added for the analysis of the shells (methods run: r²SCAN+U) used 82 vCPU-minutes.", "Of these, the runs added for the analysis of the Fermi level (methods run: r²SCAN+U) used 2.0 vCPU-hours.", "A calculation may also rest on runs that weren't added for it."]}}